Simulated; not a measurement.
{"formula": "MgCN2", "space_group": "R-3m", "property": "point defect", "of": {"defect": "interstitial H"}, "method": {"name": "HSE06 supercell at one k-point, with the atoms held where r²SCAN left them after a search in PBEsol, and corrected for its size", "program": "VASP 6.6.1, with our DFT code for the band gap and the permittivities, and pydefect 0.10.1 for the correction", "known_error": "Hydrogen's levels were 0.09 eV from measured ones on average in eight semiconductors, though in wide gaps it came out deep where a shallow state is also seen."}, "notes": ["Charges from +1 to −1 were calculated, in a supercell of 60 atoms whose images lie 9.5 Å apart. There, at one mean-value k-point, away from Γ, VASP relaxed nine defect structures with PBEsol, and then, with r²SCAN, the best at each charge that the defect held. A relaxation stops, often at its first step in the second functional, once it is predicted to gain under 4 meV more in the first or 8 meV in the second, and that gain is counted. One that runs out of steps may have up to 50 meV left. The size correction (after Kumagai and Oba) uses a static permittivity of 6.1 to 12.1 by axis.", "Only its likeliest places were calculated, so a lower one may have been missed. Only the nearest neighbours are listed, so longer bonds may be left out.", "The remaining notes are on the crystal's structure and ground state.", "The gap in r²SCAN is typically 20 to 30% too narrow, by our tests."], "caution": "Some of these results are doubtful; see the notes after them.", "values": {"host_band_gap_eV": 5.08, "stable_charges": [1, -1], "transition_levels": [{"charges": "+1/-1", "above_valence_band_eV": 2.57, "below_conduction_band_eV": 2.52}]}, "structure": {"cell": {"a": 3.264, "c": 14.125}, "sites": [["Mg", "3a", 0, 0, 0], ["C", "3b", 0, 0, 0.5], ["N", "6c", 0, 0, 0.4134]], "relaxed_in": "r²SCAN", "starting_structure": "a calculated one from the Materials Project"}, "ground_state": {"method": "r²SCAN", "program": "our DFT code", "energy_above_hull_meV_per_atom": 0, "magnetic_order": "none"}, "notes_on_the_results": {"notes": ["VASP then ran HSE06 on three of the defect's structures and on the perfect cell, with the atoms held. Those are the states that were stable in r²SCAN or might become so, and the hybrid hasn't tested any other charge. The valence-band top is the perfect cell's highest level, moved by r²SCAN's step from its k-point to the true top, and the gap of 5.1 eV is HSE06's by our DFT code.", "As the Fermi level rises through the gap, the defect's charge goes from +1 to −1. (+1/−1) lies 2.57 eV above the valence-band top and 2.52 eV below the conduction-band bottom. It takes more than one electron at once (negative U), and there the charge 0 lies 0.48 eV higher.", "Counting from the valence-band top, the study from r²SCAN's energies, in the same gap, has (+1/−1) at 2.53 eV.", "At a charge of +1, it has 1 N at 1.06 Å. At a charge of −1, it has 1 C at 1.12 Å.", "HSE06 often makes so wide a gap too narrow, by a few tenths of an eV or, in the widest, by over 2 eV, so levels may lie further from one edge or both than is given, and one just inside the true gap may be missed.", "The remaining notes are on the crystal's structure and ground state.", "Learned potentials relaxed some other structures of this formula and put them higher, and DFT didn't calculate them, so one may still be lower."]}, "run_times": {"this_property": ["Our DFT code, r²SCAN single point (4 atoms, 196 k-points): 2 s on 4 vCPUs (AMD EPYC).", "Our DFT code, HSE06 single point with band energies (4 atoms, 108 k-points, bands at 3 k-points): 5 s on 16 vCPUs (AMD EPYC).", "Our DFT code, r²SCAN single point with band energies (4 atoms, 392 k-points, bands at 4 k-points): 2 s on 4 vCPUs (AMD EPYC).", "Our DFT code, r²SCAN DFPT Γ-point phonons, permittivity and Born charges with their ground state (4 atoms, 196 k-points, 196-point k-mesh for the density and further k-points of its own for the field's response): 5 s on 4 vCPUs (AMD EPYC).", "pydefect, finite-size charge corrections, 11 runs: 1 to 2 s each on 4 vCPUs (AMD EPYC), summing to 20 s.", "Its runs, timed or not, include those on the perfect crystal, and the semilocal search for the defect's structures."]}}